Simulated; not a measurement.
{"material": "amorphous Si₈₂Y₁₁P₇ oxide", "family": "silicate glasses and oxynitrides", "design": {"base": "Si", "second": "P", "second_percent": 7, "third": "Y", "third_percent": 11, "fourth": null, "fourth_percent": 0, "nitrogen": 0}, "nominal_atomic_percent": {"O": 66.44, "P": 2.35, "Si": 27.52, "Y": 3.69}, "method": "One cell of this glass, which learned potentials quenched from the melt and DFT then relaxed. One cell's values scatter about the glass's. Springs kept the hot anions from pairing. So fast a quench leaves more disorder than a real glass has, and the composition may really crystallise or unmix. VASP then calculated the cells in r²SCAN+rVV10 at one k-point, without spin. A cell counts as relaxed if no force is over 0.15 eV/Å. A learned potential proposes how the ions follow a strain or a field, and directions in which it slides are pinned. That can leave one cell's modulus a fifth too high. The moduli are Voigt's averages, an upper bound. Neighbours are counted within 1.32 times the cation's usual distance to its three nearest anions, and their means are over the cations. The mean bond length averages each kind of bond's median. The formation energy is from the elements' crystals and molecules, whose runs had their own cutoff and k-meshes, with no correction. The electrons' responses are plain r²SCAN's. The spectrum is of independent electrons on a finer mesh, with the empty bands raised by HSE06's shift. Tauc's line is fitted where α is 30,000 to 200,000 per cm, and no gap is given where it ends well below the cells' lowest transitions. The index is at 633 nm, from ε∞ in a finite field, with that spectrum's dispersion.", "check_against_measurements": {"summary": "Against measurements on dense films and bulk glasses of oxides and oxynitrides, this method's mean error, and its root-mean-square error in a change, were: density 1% low and 5% (45 cases); Young's modulus 18% low and 21% (29 cases); index 1% high and 3% (34 cases); dielectric constant κ 3% low and 37% (76 cases); Tauc gap 13% low and 23% (31 cases, and 1 with no value). Over amorphous materials of all sorts, they were 1% high and 2% for 50 bond lengths, and 1% high and 13% for 53 coordination numbers. No formation energy or thermal conductivity was compared.", "properties": {"density": {"bar": "met", "least_change_taken_as_resolved": "12%"}, "Young's modulus": {"bar": "missed, with an error in a change of 21% (23% among films), against a bar of 11% and 64% for predicting no change", "least_change_taken_as_resolved": "26%"}, "refractive index": {"bar": "missed, with an error in a change of 4.1% among films, against a bar of 3.5% and 19% for predicting no change", "least_change_taken_as_resolved": "7%"}, "dielectric constant κ": {"bar": "missed, with an error in a change of 37% (45% among films), against a bar of 15% and 90% for predicting no change", "least_change_taken_as_resolved": "57%"}, "Tauc gap": {"bar": "missed, with an error in a change of 23%, against a bar of 9% and 39% for predicting no change", "least_change_taken_as_resolved": "26%"}, "mean bond length": {"bar": "missed, with an error in a change of 2.7% among films, against a bar of 2% and 22% for predicting no change", "least_change_taken_as_resolved": "4%"}, "mean coordination number": {"bar": "missed, with an error in a change of 13% (15% among films), against a bar of 10% and 69% for predicting no change", "least_change_taken_as_resolved": "17%"}}}, "atoms_in_the_cell": {"O": 67, "P": 2, "Si": 28, "Y": 4}, "density_g_per_cm3": 2.525, "youngs_modulus_gpa": 64.352, "mean_coordination": 4.235, "mean_bond_length_angstrom": 1.719, "formation_energy_ev_per_atom": -3.03, "static_dielectric_constant": 4.664, "refractive_index": 1.516, "tauc_gap_ev": 7.123, "bulk_modulus_gpa": 32.953, "shear_modulus_gpa": 27.395, "electronic_dielectric_constant": 2.27, "hse06_gap_between_levels_at_gamma_ev": 5.923, "failures": [], "structure_from_the_learned_potential": {"cubic_cell_side_angstrom": 11.474, "positions_angstrom": {"O": [[8.867, 8.139, 5.237], [6.428, 5.816, 8.552], [4.763, 5.076, 6.696], [6.654, 8.203, 1.627], [2.748, 8.512, 6.274], [10.431, 6.031, 5.548], [4.39, 2.897, 10.204], [3.954, 5.551, 9.573], [0.878, 5.811, 2.559], [2.462, 2.139, 5.248], [1.874, 3.59, 9.055], [0.112, 8.387, 5.705], [11.171, 1.46, 2.128], [4.856, 7.89, 8.455], [4.397, 9.118, 2.698], [9.402, 4.9, 10.357], [2.209, 10.32, 8.02], [1.647, 9.044, 10.389], [5.139, 2.251, 7.221], [10.475, 3.962, 2.371], [1.978, 7.686, 3.972], [11.269, 9.687, 0.817], [4.667, 10.122, 7.128], [10.545, 7.312, 10.071], [1.246, 0.102, 10.021], [7.099, 3.835, 6.894], [5.702, 7.202, 10.769], [6.554, 10.836, 2.282], [3.994, 4.737, 1.313], [2.237, 10.694, 0.806], [9.941, 7.625, 7.563], [5.028, 6.494, 2.986], [11.253, 9.609, 8.745], [8.586, 2.036, 2.611], [2.216, 1.932, 0.358], [0.65, 2.189, 7.195], [11.401, 4.674, 7.621], [11.082, 8.095, 2.872], [0.639, 4.478, 0.27], [7.459, 1.483, 7.676], [6.243, 1.192, 9.903], [11.466, 1.312, 4.779], [9.69, 2.577, 0.292], [4.402, 0.861, 3.728], [5.405, 1.521, 0.976], [10.79, 2.818, 9.379], [8.943, 9.523, 2.114], [8.246, 7.109, 11.275], [5.839, 3.895, 3.087], [8.808, 9.105, 9.341], [6.569, 5.551, 1.191], [1.792, 8.074, 1.383], [11.039, 10.631, 3.312], [3.921, 0.29, 10.765], [6.376, 9.986, 9.085], [1.5, 6.189, 6.136], [1.918, 0.437, 3.283], [7.514, 10.072, 11.438], [7.096, 6.297, 5.967], [0.51, 3.894, 5.194], [2.852, 11.064, 5.557], [6.818, 1.862, 5.317], [8.217, 2.718, 9.682], [10.313, 6.205, 1.006], [6.869, 8.739, 6.854], [6.434, 8.299, 4.283], [8.418, 0.181, 9.52]], "P": [[6.526, 2.395, 6.666], [7.571, 1.43, 9.22]], "Si": [[0.279, 0.6, 3.344], [0.215, 5.185, 6.112], [9.639, 3.312, 10.368], [11.344, 5.041, 1.533], [10.194, 7.583, 5.97], [9.658, 6.351, 11.033], [6.792, 6.927, 0.435], [1.353, 9.327, 0.481], [6.298, 5.316, 6.979], [1.216, 10.136, 9.248], [9.922, 2.501, 1.913], [3.115, 10.012, 6.729], [0.458, 3.322, 8.366], [7.297, 7.853, 5.572], [2.995, 0.797, 4.49], [4.954, 1.59, 10.915], [5.176, 6.559, 9.354], [7.759, 10.149, 9.867], [5.692, 9.143, 7.88], [10.544, 9.496, 2.283], [1.593, 7.694, 5.531], [2.315, 0.518, 11.178], [5.474, 8.018, 3.013], [10.188, 8.405, 8.935], [7.466, 9.778, 1.551], [5.285, 5.065, 2.173], [1.071, 7.394, 2.683], [0.88, 2.375, 5.604]], "Y": [[3.861, 3.813, 8.185], [6.514, 1.921, 3.065], [4.321, 11.099, 1.923], [2.685, 4.043, 11.294]]}}, "structure_relaxed_by_dft": {"cubic_cell_side_angstrom": 11.439, "positions_angstrom": {"O": [[8.85, 8.152, 5.203], [6.413, 5.809, 8.532], [4.763, 5.064, 6.666], [6.62, 8.182, 1.63], [2.762, 8.485, 6.28], [10.4, 6.028, 5.503], [4.372, 2.894, 10.158], [3.931, 5.545, 9.533], [0.894, 5.768, 2.557], [2.462, 2.139, 5.227], [1.855, 3.576, 9.024], [0.133, 8.374, 5.69], [11.145, 1.433, 2.089], [4.839, 7.888, 8.424], [4.361, 9.093, 2.679], [9.366, 4.894, 10.323], [2.214, 10.322, 8.004], [1.649, 9.013, 10.346], [5.135, 2.251, 7.199], [10.438, 3.93, 2.375], [2.003, 7.65, 3.969], [11.225, 9.631, 0.81], [4.667, 10.127, 7.097], [10.525, 7.297, 10.047], [1.209, 0.111, 10.001], [7.096, 3.823, 6.88], [5.674, 7.195, 10.743], [6.532, 10.806, 2.299], [3.972, 4.739, 1.305], [2.218, 10.658, 0.806], [9.907, 7.593, 7.53], [5.018, 6.47, 2.993], [11.218, 9.581, 8.699], [8.565, 1.987, 2.606], [2.224, 1.932, 0.38], [0.644, 2.173, 7.166], [11.333, 4.65, 7.591], [11.064, 8.047, 2.882], [0.614, 4.445, 0.261], [7.447, 1.475, 7.652], [6.215, 1.184, 9.857], [11.431, 1.308, 4.746], [9.644, 2.562, 0.287], [4.403, 0.849, 3.721], [5.388, 1.498, 0.961], [10.733, 2.79, 9.34], [8.912, 9.456, 2.126], [8.219, 7.099, 11.251], [5.812, 3.862, 3.083], [8.776, 9.072, 9.316], [6.548, 5.527, 1.19], [1.796, 8.032, 1.375], [11.008, 10.583, 3.303], [3.89, 0.284, 10.709], [6.355, 9.977, 9.075], [1.497, 6.165, 6.139], [1.924, 0.432, 3.258], [7.502, 10.048, 11.422], [7.099, 6.293, 5.949], [0.509, 3.886, 5.169], [2.823, 11.026, 5.533], [6.816, 1.859, 5.3], [8.161, 2.725, 9.66], [10.284, 6.184, 1.017], [6.863, 8.733, 6.841], [6.402, 8.299, 4.278], [8.405, 0.194, 9.512]], "P": [[6.522, 2.388, 6.646], [7.546, 1.426, 9.195]], "Si": [[0.284, 0.585, 3.317], [0.201, 5.172, 6.089], [9.593, 3.305, 10.334], [11.307, 5.01, 1.539], [10.17, 7.579, 5.937], [9.631, 6.341, 11.007], [6.764, 6.908, 0.441], [1.349, 9.284, 0.474], [6.299, 5.31, 6.955], [1.206, 10.115, 9.214], [9.891, 2.472, 1.901], [3.114, 9.995, 6.715], [0.44, 3.303, 8.337], [7.286, 7.853, 5.554], [2.991, 0.793, 4.474], [4.929, 1.58, 10.865], [5.154, 6.557, 9.323], [7.743, 10.125, 9.85], [5.682, 9.143, 7.859], [10.513, 9.438, 2.283], [1.61, 7.67, 5.53], [2.29, 0.522, 11.148], [5.443, 7.998, 3.012], [10.155, 8.377, 8.9], [7.441, 9.746, 1.564], [5.266, 5.042, 2.174], [1.09, 7.352, 2.685], [0.878, 2.368, 5.578]], "Y": [[3.84, 3.806, 8.142], [6.496, 1.884, 3.062], [4.291, 11.069, 1.906], [2.673, 4.05, 11.249]]}}, "run_times": ["melt and quench on the learned potential PET-MAD-S 1.6 (with VASP's single points, to correct its pressure), 6 runs (98 to 101 atoms): 4,653 to 5,206 s each on 4 vCPUs (Intel Xeon).", "r²SCAN+rVV10 relaxation in VASP, 6 runs (98 to 101 atoms): 259 to 800 s each on 16 vCPUs (AMD EPYC, Intel Xeon).", "r²SCAN response to a field in VASP, 4 runs (99 to 101 atoms): 1,381 to 2,161 s each on 16 vCPUs (AMD EPYC).", "r²SCAN response to a field in VASP (again, by damped steps, as the Born charges had missed their sum rule), 2 runs (101 atoms): 1,352 to 3,385 s each on 16 vCPUs (AMD EPYC, Intel Xeon).", "r²SCAN+rVV10 force constants in VASP, 4 runs (99 to 101 atoms): 438 to 777 s each on 16 vCPUs (AMD EPYC, Intel Xeon).", "r²SCAN+rVV10 elastic constants in VASP, 6 runs (98 to 101 atoms): 753 to 1,340 s each on 16 vCPUs (AMD EPYC, Intel Xeon).", "HSE06 levels in VASP, 4 runs (99 to 101 atoms): 178 to 417 s each on 16 vCPUs (AMD EPYC, Intel Xeon).", "r²SCAN optical spectrum in VASP, 4 runs (99 to 101 atoms): 385 to 2,208 s each on 16 vCPUs (AMD EPYC, Intel Xeon)."]}